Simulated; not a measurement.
{"formula": "CmS2Br2", "space_group": "C2/m", "property": "relaxed structure and formation energy", "method": {"name": "r²SCAN+rVV10", "program": "dft", "known_error": "On compounds of Pa to Cm in our tests, with or without rVV10, it missed over 50 measured formation enthalpies by 0.07 to 0.08 eV per atom and 147 volumes by 2.2% on average."}, "notes": ["DFT took every step of the relaxation. No distortion of lower symmetry was looked for, except any that an order of spins or orbitals brings, so the crystal may be unstable against one.", "The values with spin–orbit coupling rest on a further run, with no atom moved and the spins started along c. All the others leave it out. With Pa to Cm we haven't tested the coupling's effect on the formation energy against measurement, and it can differ much between functionals and between programs.", "The hull is built from a list of measured and predicted phases of these elements, in the same method. Most of those were relaxed by a learned potential and then loosely by DFT, which in a few left the potential's cell as it was.", "In our tests the cohesive energies of Th to Cm missed by up to 1 eV per atom.", "The density takes Cm's mass number as 247.", "A label such as S1 counts that element's sites, in the structure's order.", "Nearly all the compounds of Cm from which the hull is built are copies of like elements' compounds, so a missing competing phase is likelier than usual.", "Curium has no stable isotope, so this crystal is radioactive.", "The gap in r²SCAN+rVV10 is typically 20 to 30% too narrow, by our tests.", "r²SCAN+rVV10 can choose the wrong magnetic order, or give one to a crystal that really has none."], "caution": "Some of these results are doubtful; see the notes after them.", "structure": {"cell": {"a": 7.384, "b": 13.723, "c": 7.176, "beta": 109.53}, "sites": [["Cm", "4g", 0, 0.1683, 0], ["S", "4i", 0.0943, 0, 0.2569], ["S", "4i", 0.2496, 0, 0.0778], ["Br", "8j", 0.2845, 0.2871, 0.2638]], "relaxed_in": "r²SCAN+rVV10", "before_relaxation": {"source": "a guess, made by putting other elements into another crystal's structure, with its cell estimated from like compounds, by learned potentials and a fit to DFT's volumes", "space_group": "C2/m", "cell": {"a": 7.509, "b": 13.217, "c": 7.605, "beta": 101.2}, "sites": [["Cm", "4g", 0, 0.1489, 0], ["S", "4i", 0.0782, 0, 0.2788], ["S", "4i", 0.2728, 0, 0.1199], ["Br", "8j", 0.2261, 0.299, 0.231]]}}, "values": {"formation_energy_eV_per_atom": -1.388, "energy_above_hull_meV_per_atom": 98, "cohesive_energy_eV_per_atom": 4.04, "band_gap_eV": 1.54, "gap_is_direct": false, "least_direct_gap_eV": 1.55, "density_g_per_cm3": 4.57, "volume_Å3_per_atom": 34.26, "magnetic_order": "antiferromagnetic", "kind_of_order_is_decided_in_this_method": true, "net_moment_μB_per_formula_unit": 0.0, "formation_energy_with_spin_orbit_eV_per_atom": -1.371, "band_gap_with_spin_orbit_eV": 1.5, "dimensions_of_bonding": 2, "is_polar": false, "nearest_neighbours_Å": {"S–S": 1.99, "Cm–Br": 2.83}, "neighbours": {"Cm": "4 Br (2 at 2.83 and 2 at 2.92 Å) and 4 S at 2.89 Å", "S1": "1 S at 1.99 Å and 2 Cm at 2.89 Å", "S2": "1 S at 1.99 Å and 2 Cm at 2.89 Å", "Br": "2 Cm at 2.83 and 2.92 Å (98° apart)"}, "lowest_mixture_of_other_formulas": [{"formula": "CmBr3", "space_group": "Cmcm", "share_of_atoms": 0.533, "formation_energy_eV_per_atom": -2.057, "structure_is_by_analogy": true}, {"formula": "S", "share_of_atoms": 0.267}, {"formula": "CmS2", "space_group": "P2_1/c", "share_of_atoms": 0.2, "formation_energy_eV_per_atom": -1.948, "structure_is_by_analogy": true}], "energy_above_that_mixture_meV_per_atom": 98}, "notes_on_the_results": {"notes": ["The crystal's relaxation moved far from the starting structure.", "Through its 4 S and 4 Br, Cm shares a face with 1 Cm, and edges with 2 Cm.", "The strongest bonds, judged by their lengths, form layers, and the shortest contact between those is Br–Br at 3.73 Å.", "The formation energy is relative to antiferromagnetic distorted double hcp Cm, orthorhombic S₈ and solid Br₂.", "Another structure of this formula, one built by analogy with a form of GdS₂Br₂, in space group P-1, lies 17 meV per atom below the crystal. That structure has a formation energy of −1.405 eV per atom and 32.8 Å³ per atom, and is listed with 10 atoms in its primitive cell. On its own mesh of k-points, that structure's gap is 1.7 eV in r²SCAN+rVV10 (a full calculation may find another magnetic order, and a gap that differs by about 1 eV).", "The band gap is indirect, from a point near k = (0.45, 0, −0.62) to a point near k = (0.14, 0.99, 0.31). The least direct gap lies at the zone-boundary point k = (0, 1, 0.5). Here k is in the reciprocal axes of the conventional cell."]}, "run_times": {"relaxation_and_ground_state": ["r²SCAN+rVV10 single point, 8 runs (10 atoms, spin-polarised): from 20 s (24 k-points, light settings) to 52 s (3×3×3 k-mesh) on 4 vCPUs, summing to 3.5 min.", "r²SCAN+rVV10 single point, 15 runs (spin-polarised, light settings): from 10 s (20 atoms, 12 k-points) to 35 s (10 atoms, 96 k-points) on 16 vCPUs, summing to 5.0 min.", "r²SCAN+rVV10 relaxation, 4 runs (10 atoms, spin-polarised): from 26 s (30 k-points, 2 steps) to 8.9 min (108 k-points, 19 steps) on 16 vCPUs, summing to 12 min.", "r²SCAN+rVV10 single point with band energies, 2 runs (10 atoms, 120 k-points, spin-polarised): 54 s (bands at 81 k-points) and 86 s (bands at 37 k-points) on 16 vCPUs.", "r²SCAN+rVV10 single point with band energies (10 atoms, 3×3×3 k-mesh, bands at 11 k-points, spin-polarised): 53 s on 4 vCPUs (AMD EPYC).", "r²SCAN+rVV10+SOC single point with band energies (10 atoms, 3×3×3 k-mesh, bands at 11 k-points): 68 s on 16 vCPUs (AMD EPYC).", "Together these used 5.9 vCPU-hours."]}}